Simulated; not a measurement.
{"formula": "Co2NiCu", "space_group": "P4mm", "property": "electric field gradients and quadrupole couplings", "method": {"name": "r²SCAN", "program": "our DFT code", "known_error": "In our tests on 74 crystals, none a known magnet or with a U, 83 quadrupole couplings lay typically 10% from the measured ones, but small ones can be far off, and in four salts with nearly degenerate d orbitals Fe's Mössbauer splittings were mostly 1.6 to 3 times too large."}, "notes": ["The gradients are for atoms at rest. Vzz is the tensor's principal value of largest size. A coupling is the size of eQVzz/h, for the isotope's tabulated quadrupole moment Q (Stone, IAEA, INDC(NDS)-0833, 2021). A site's number counts its element's sites in the structure's order.", "The gradient at Ni is less sure than the known error says. In our repeats of gradients over 0.3 × 10²¹ V/m² that passed our other checks, our DFT code's and VASP's sizes differed by over a quarter at 17 of 48 sites of Ni and 12 of 44 of Ir, against 4% of all others.", "The gradients are those of the magnetic state, whose order, uneven filling of the orbitals or slight distortion can give a site a gradient or an asymmetry that the structure's symmetry forbids. Where it makes a site's atoms differ, the largest is given. An NQR line leaves out the hyperfine field of that order, which would split it.", "The remaining notes are on the crystal's structure and ground state.", "r²SCAN puts the magnetic metals Cr, Fe and Co too low in energy beside many of their compounds, so one that has been made can seem unstable, most of all where that element is among its competing phases.", "r²SCAN can give a metal moments that are too large, or that the real one lacks, and can choose the wrong order."], "caution": "Some of these results are doubtful; see the notes after them.", "structure": {"cell": {"a": 2.493, "c": 7.023}, "sites": [["Co", "1a", 0, 0, 0], ["Co", "1b", 0.5, 0.5, 0.2439], ["Ni", "1a", 0, 0, 0.4852], ["Cu", "1b", 0.5, 0.5, 0.7391]], "relaxed_in": "r²SCAN", "starting_structure": "a calculated one from the Alexandria database"}, "values": {"sites": {"Co1": {"Vzz_1e21_V_per_m2": 0.66, "asymmetry": 0.0, "isotope": "59Co", "quadrupole_coupling_size_MHz": 6.68, "highest_NQR_line_MHz": 1.43}, "Co2": {"Vzz_1e21_V_per_m2": 1.64, "asymmetry": 0.0, "isotope": "59Co", "quadrupole_coupling_size_MHz": 16.7, "highest_NQR_line_MHz": 3.57}, "Ni": {"Vzz_1e21_V_per_m2": -0.77, "asymmetry": 0.0, "isotope": "61Ni", "quadrupole_coupling_size_MHz": 3.03, "highest_NQR_line_MHz": 1.52}, "Cu": {"Vzz_1e21_V_per_m2": 0.04, "asymmetry": 0.0, "Vzz_axis": "along c", "isotope": "63Cu", "quadrupole_coupling_size_MHz": 0.238, "highest_NQR_line_MHz": 0.119}}}, "ground_state": {"method": "r²SCAN", "program": "our DFT code", "energy_above_hull_meV_per_atom": 69, "magnetic_order": "ferromagnetic"}, "notes_on_the_results": {"notes": ["By Löwdin's projections, Cu's d orbitals hold 9.75 electrons, and dxy + dx²−y² − (dxz + dyz)/2 − dz² is +0.02, with z along the axis of Vzz. These counts move charge from anions to cations, so they compare only between sites with like neighbours, and to about 0.03 electron. A positive imbalance makes Vzz more positive, but uneven p orbitals, which aren't counted, often outweigh it.", "At Co1, Co2 and Ni, a coarser mesh of k-points may change the gradient by up to a quarter, or by 0.04 × 10²¹ V/m² where it is small."]}, "run_times": {"this_property": ["Our DFT code, r²SCAN single point with electric field gradients, 2 runs (4 atoms, spin-polarised): 47 s (8,464 k-points) and 4.4 min (22,528 k-points) on 16 vCPUs (Intel Xeon).", "Our DFT code, r²SCAN single point (4 atoms, 4,704 k-points, spin-polarised): 66 s on 4 vCPUs (AMD EPYC).", "Together these used 87 vCPU-minutes."]}}